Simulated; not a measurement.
{"formula": "Cs4RbCuSb2", "space_group": "R-3m", "property": "spin–orbit splittings at the band edges", "method": {"name": "r²SCAN with spin–orbit coupling", "program": "dft", "known_error": "In our tests on 11 semiconductors with no atom heavier than tellurium, r²SCAN's split-off energies were typically 5% under the measured ones (in Carrier and Wei, arXiv:cond-mat/0403409), while its gaps are usually too narrow, and its spin splittings have had only one test against measurement (Sakano et al., arXiv:1205.3005)."}, "notes": ["The bands, and so the gap, were made self-consistent with spin–orbit coupling, with no atom moved.", "The crystal has an inversion, which with time reversal keeps every level twofold, so no band's spins are split.", "Coordinates of k are in the reciprocal axes of the conventional cell.", "The remaining notes are on the crystal's structure and ground state.", "Without spin–orbit coupling, a narrow gap in r²SCAN+rVV10 of a compound of Sb, Te, Hg or Tl can be too wide as well as too narrow."], "values": {"r²SCAN_gap_without_the_coupling_eV": 1.21, "r²SCAN_gap_with_the_coupling_eV": 1.19, "valence_top_at": "zone-boundary point k = (0.5, 0, 0.5)", "conduction_bottom_at": "Γ", "valence_spin_splitting_meV": 0, "valence_spin_splitting_coefficient_α_eV_Å": 0, "conduction_spin_splitting_meV": 0, "conduction_spin_splitting_coefficient_α_eV_Å": 0}, "structure": {"cell": {"a": 6.371, "c": 29.098}, "sites": [["Cs", "6c", 0, 0, 0.1426], ["Cs", "6c", 0, 0, 0.2844], ["Rb", "3a", 0, 0, 0], ["Cu", "3b", 0, 0, 0.5], ["Sb", "6c", 0, 0, 0.4147]], "relaxed_in": "r²SCAN+rVV10", "starting_structure": "a calculated one from the Open Quantum Materials Database"}, "ground_state": {"method": "r²SCAN+rVV10", "program": "dft", "energy_above_hull_meV_per_atom": 32, "magnetic_order": "none"}, "notes_on_the_results": {"notes": ["Without the coupling, neither edge is a threefold level that lies clear of the other bands, so no split-off energy is given."]}, "run_times": {"this_property": ["r²SCAN single point, 2 runs (8 atoms): 4 s (36 k-points) and 5 s (108 k-points) on 4 vCPUs (AMD EPYC).", "r²SCAN single point with band energies, 2 runs (8 atoms, 36 k-points): 6 s (bands at 19 k-points) and 16 s (bands at 40 k-points) on 4 vCPUs.", "r²SCAN+SOC single point with band energies (8 atoms, 36 k-points, with a search for the band edges over many further k-points): 9 s on 16 vCPUs (Intel Xeon).", "Together these used 4.5 vCPU-minutes."]}}